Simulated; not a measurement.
{"formula": "LaAu2Sn2", "space_group": "P4/nmm", "property": "Mössbauer parameters", "of": {"nucleus": "197Au"}, "method": {"name": "r²SCAN", "program": "dft", "known_error": "Those of linear gold(I) were 11 to 38% too small, and those of square-planar gold(III) up to 1.9 mm/s off, most of all where the measured one is near zero."}, "notes": ["Spin–orbit coupling is left out, which can move the gradients at and beside Au and Sn. In our tests it moved some heavy elements' by next to nothing, and Bi's in Bi₂Se₃ by over half.", "The line was fitted to shifts from −1.47 to +2.45 mm/s, so one outside that range may be further off."], "values": {"sites": {"Au1": {"isomer_shift_mm_per_s": null, "quadrupole_splitting_mm_per_s": -1.6, "Vzz_1e21_V_per_m2": -15.1, "asymmetry": 0, "Vzz_axis": "along c"}, "Au2": {"isomer_shift_mm_per_s": null, "quadrupole_splitting_mm_per_s": -0.54, "Vzz_1e21_V_per_m2": -5.06, "asymmetry": 0, "Vzz_axis": "along c (towards a neighbouring Sn)"}}}, "structure": {"origin_choice": 2, "cell": {"a": 4.676, "c": 11.2}, "sites": [["La", "2c", 0.25, 0.25, 0.2338], ["Au", "2a", 0.75, 0.25, 0], ["Au", "2c", 0.25, 0.25, 0.6353], ["Sn", "2b", 0.75, 0.25, 0.5], ["Sn", "2c", 0.25, 0.25, 0.8709]], "relaxed_in": "r²SCAN", "starting_structure": "a calculated one from the Open Quantum Materials Database"}, "ground_state": {"method": "r²SCAN", "program": "dft", "energy_above_hull_meV_per_atom": 0, "magnetic_order": "none"}, "notes_on_the_results": {"notes": ["The parameters are for atoms at rest. Velocities are for the γ ray of 77.3 keV. The splitting has the sign of eQVzz, for the ground level's tabulated quadrupole moment Q of +547 mb (Stone, IAEA, INDC(NDS)-0833, 2021). A site's number counts its element's sites in the structure's order.", "At Au1 the isomer shift comes out as +2.57 mm/s.", "At Au2 the isomer shift comes out as +3.22 mm/s.", "By Löwdin's projections in the DFT code, Au1's d orbitals hold 9.64 electrons, and dxy + dx²−y² − (dxz + dyz)/2 − dz² is +0.02, with z along the axis of Vzz; Au2's d orbitals hold 9.60 electrons, and dxy + dx²−y² − (dxz + dyz)/2 − dz² is +0.01, with z along the axis of Vzz. These counts move charge from anions to cations, so they compare only between sites with like neighbours, and to about 0.03 electron. A positive imbalance makes Vzz more positive, but uneven p orbitals, which aren't counted, often outweigh it.", "The isomer shift is against a source in Pt, from the density at the nucleus by a straight line that is fitted to the measured shifts of 12 sites. It misses those by nearly a fifth of their range, so the shift isn't given as a value."]}, "run_times": {"this_property": ["r²SCAN single point with electric field gradients (10 atoms, 1,620 k-points): 1.8 min on 4 vCPUs (Intel Xeon).", "r²SCAN single point with electric field gradients on a coarser k-mesh as a check (10 atoms, 768 k-points): 72 s on 4 vCPUs (Intel Xeon).", "r²SCAN single point (10 atoms, 384 k-points): 32 s on 4 vCPUs (AMD EPYC).", "Together these used 14 vCPU-minutes."]}}